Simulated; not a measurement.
{"formula": "EuRu2Ge2", "space_group": "I4/mmm", "property": "magnetic ordering temperature, exchange couplings and magnons", "method": {"name": "r²SCAN+U (U = 5.4 eV on Eu) linear response, with a classical Monte Carlo", "program": "The DFT code and UppASD 6.0.2"}, "notes": ["The spins are turned slightly, with all the electrons free to relax, and the energy is mapped on E = −Σ J e·e over pairs of unit vectors, so a positive J favours parallel spins.", "The Curie–Weiss temperature is much rougher than an ordering temperature, and can have the wrong sign where couplings compete.", "A coupling's neighbours are the number of such pairs that an atom of its first site has, on average.", "The remaining notes are on the crystal's structure and ground state.", "r²SCAN puts Eu's filled 4f levels too high, which narrows the gap of a compound of divalent Eu or closes it, and its volume can be 5% too small.", "r²SCAN can choose the wrong magnetic order in a metal."], "caution": "Some of these results are doubtful; see the notes after them.", "values": {"curie_temperature_K": 54, "mean_field_temperature_K": 58, "curie_weiss_temperature_K": 58, "model_keeps_the_order": true, "magnon_bandwidth_meV": 6.0, "mean_spins_with_what_they_induce_μB": {"Eu": 7.09}, "chief_couplings": [{"pair": "Eu–Eu", "distance_Å": 4.28, "neighbours": 4, "J_meV": 0.08}, {"pair": "Eu–Eu", "distance_Å": 5.89, "neighbours": 8, "J_meV": 0.75}, {"pair": "Eu–Eu", "distance_Å": 6.06, "neighbours": 4, "J_meV": 0.43}, {"pair": "Eu–Eu", "distance_Å": 8.45, "neighbours": 16, "J_meV": 0.18}, {"pair": "Eu–Eu", "distance_Å": 8.56, "neighbours": 4, "J_meV": 0.17}, {"pair": "Eu–Eu", "distance_Å": 10.39, "neighbours": 8, "J_meV": 0.11}]}, "measured": ["Measured: Curie-Weiss temperature 62 K."], "structure": {"cell": {"a": 4.282, "c": 10.095}, "sites": [["Eu", "2a", 0, 0, 0], ["Ru", "4d", 0, 0.5, 0.25], ["Ge", "4e", 0, 0, 0.3633]], "relaxed_in": "r²SCAN", "starting_structure": "a calculated one from the Materials Project"}, "ground_state": {"method": "r²SCAN", "program": "dft", "energy_above_hull_meV_per_atom": 0, "magnetic_order": "ferromagnetic"}, "notes_on_the_results": {"notes": ["Europium's couplings are weak, so they can be sensitive to the PAW data, to the U, and to the orbitals on which that acts, which here are orthogonalised pseudo-atomic ones.", "In this calculation it is a metal.", "All of one atom's couplings add up to: Eu +15.0 meV. The model fades them out between 12 and 24 Å, and each sum is of the faded ones, though the chief couplings are given whole.", "In the model this order is stable against every small turn, so no spiral, canting or other order lies lower.", "The magnons are from linear spin-wave theory without anisotropy, and the stiffness D of ħω = Dq² is 50 meV Å². That is an exchange stiffness A of 1.5 pJ/m. But the long waves depend too much on distant couplings for that to be given as a value. The higher magnons would be broadened by the electrons' spin flips.", "The response is on a k-mesh of 1,024 points, with a smearing of 0.1 eV.", "A metal's distant couplings converge slowly. In our test on 142 metals of up to 16 atoms, by the force theorem, a k-mesh 1.5 times as fine, with the couplings faded out by 36 Å, changed the mean-field temperature by a median 1%. It changed those stiffnesses and magnon speeds that we would give as values by a median 3%, and one in ten by over 14%, and it reversed the order's stability against small turns in 9 of the metals."]}, "run_times": {"this_property": ["r²SCAN+U single point (5 atoms, 147 k-points, spin-polarised, light settings): 7 s on 4 vCPUs (AMD EPYC).", "r²SCAN+U single point with exchange couplings (5 atoms, 1,024 k-points, spin-polarised): 7.4 min on 4 vCPUs (Intel Xeon).", "UppASD, classical Heisenberg Monte Carlo temperature scan with the model's ground state and spin waves (1 spin and 306 couplings per cell, supercells of some thousands of spins): 4.5 min on 2 vCPUs (AMD EPYC).", "Together these used 39 vCPU-minutes."]}}